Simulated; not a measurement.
{"series": "A free film of a compound in the phase polar orthorhombic (Pca2₁) with (010) faces, 6 layers of cations thick, at its crystal's own lattice, with 2 × (H2O taken up) on each face of the cell", "what_changes": "the compound", "about": "These values are gathered from the members' own records, and the series may have further members that aren't given here. A pair of members is compared in the methods that have both. The methods disagree on it if two put it in opposite orders, each by more than any stated margin, and it's otherwise too close to tell if one is within that margin. Signs are counted likewise. A percentage is null where the mean size is within the margin. Agreement between methods doesn't show that they're right.", "quantities": [{"quantity": "the mean surface energy of its two faces, against free H2O at 0 K, in J/m²", "methods_and_checks": ["Single points, in VASP unless another code is named, on r²SCAN+rVV10 structures that the learned potential PET-MAD searched, at 0 K with static nuclei. One-shot HSE06 is HSE06's energy and levels on r²SCAN+rVV10's orbitals, without self-consistency. r²SCAN+rVV10's adsorption energies of water, with no vibrations, against 10 heats measured on oxides' powders: 39% off on average (our mark is 25%), and 10 are too large in size; the changes between them are 59% off (mark 50%), and 26 of 33 go the right way. This missed our marks. r²SCAN+rVV10's adsorption energies of water and ammonia, with no vibrations, against 6 from thermal desorption off single faces of TiO2 and MgO: 24% off on average (our mark is 25%), and 5 are too large in size; the changes between them are 40% off (mark 50%), and 6 of 6 go the right way. This met our marks. r²SCAN+rVV10's surface energies with water, against 7 measured on powders: 62% off on average (our mark is 25%), and 0 are too large in size; the changes between them are 92% off (mark 50%), and 13 of 17 go the right way. This missed our marks. A search with twice the effort, from another seed, found a lower form, by over 0.02 J/m², in 3 of 34 films with an ending or moved ions that keep their phase. The largest gain was 0.09 J/m², or 8% of their mean surface energy. The records give the forms so found, but a film with no such start may have missed as much."], "members": [{"member": "HfO2", "note": "The bare film that its change counts from is only metastable, 0.44 J/m² over one that has left the phase, in r²SCAN+rVV10.", "r²SCAN+rVV10": -0.138, "r²SCAN": -0.183, "PBEsol": -0.198, "LDA": -0.496, "one-shot HSE06": -0.066, "HSE06": -0.071}, {"member": "ZrO2", "note": "The bare film that its change counts from is only metastable, 0.37 J/m² over one that has left the phase, in r²SCAN+rVV10.", "r²SCAN+rVV10": -0.125, "r²SCAN": -0.162, "PBEsol": -0.174, "LDA": -0.453, "one-shot HSE06": -0.052, "HSE06": -0.056}, {"member": "Hf0.5Zr0.5O2", "note": "The bare film that its change counts from is only metastable, 0.40 J/m² over one that has left the phase, in r²SCAN+rVV10.", "r²SCAN+rVV10": -0.132, "r²SCAN": -0.173, "PBEsol": -0.187, "LDA": -0.476, "one-shot HSE06": -0.06, "HSE06": -0.064}], "agreement": {"margin": 0.02, "all methods": {"on_each_member's_sign": {"agree": 3, "disagree": 0}, "on_each_pair's_order": {"agree": 0, "disagree": 0, "too_close_to_tell": 3}}, "r²SCAN against r²SCAN+rVV10": {"on_each_member's_sign": {"agree": 3, "disagree": 0}, "on_each_pair's_order": {"agree": 0, "disagree": 0, "too_close_to_tell": 3}, "mean_difference": -0.041, "mean_absolute_difference_as_percent_of_the_mean_size": 31.1, "mean_absolute_difference_in_changes_between_members_as_percent_of_their_mean_size": null}, "PBEsol against r²SCAN+rVV10": {"on_each_member's_sign": {"agree": 3, "disagree": 0}, "on_each_pair's_order": {"agree": 0, "disagree": 0, "too_close_to_tell": 3}, "mean_difference": -0.0547, "mean_absolute_difference_as_percent_of_the_mean_size": 41.5, "mean_absolute_difference_in_changes_between_members_as_percent_of_their_mean_size": null}, "LDA against r²SCAN+rVV10": {"on_each_member's_sign": {"agree": 3, "disagree": 0}, "on_each_pair's_order": {"agree": 0, "disagree": 0, "too_close_to_tell": 3}, "mean_difference": -0.343, "mean_absolute_difference_as_percent_of_the_mean_size": 260.8, "mean_absolute_difference_in_changes_between_members_as_percent_of_their_mean_size": null}, "one-shot HSE06 against r²SCAN+rVV10": {"on_each_member's_sign": {"agree": 3, "disagree": 0}, "on_each_pair's_order": {"agree": 0, "disagree": 0, "too_close_to_tell": 3}, "mean_difference": 0.0723, "mean_absolute_difference_as_percent_of_the_mean_size": 54.9, "mean_absolute_difference_in_changes_between_members_as_percent_of_their_mean_size": null}, "HSE06 against r²SCAN+rVV10": {"on_each_member's_sign": {"agree": 3, "disagree": 0}, "on_each_pair's_order": {"agree": 0, "disagree": 0, "too_close_to_tell": 3}, "mean_difference": 0.068, "mean_absolute_difference_as_percent_of_the_mean_size": 51.6, "mean_absolute_difference_in_changes_between_members_as_percent_of_their_mean_size": null}}}, {"quantity": "the film's energy over the compound's usual crystal, against free H2O at 0 K, in meV per cation", "methods_and_checks": ["Single points, in VASP unless another code is named, on r²SCAN+rVV10 structures that the learned potential PET-MAD searched, at 0 K with static nuclei. One-shot HSE06 is HSE06's energy and levels on r²SCAN+rVV10's orbitals, without self-consistency. r²SCAN+rVV10's adsorption energies of water, with no vibrations, against 10 heats measured on oxides' powders: 39% off on average (our mark is 25%), and 10 are too large in size; the changes between them are 59% off (mark 50%), and 26 of 33 go the right way. This missed our marks. r²SCAN+rVV10's adsorption energies of water and ammonia, with no vibrations, against 6 from thermal desorption off single faces of TiO2 and MgO: 24% off on average (our mark is 25%), and 5 are too large in size; the changes between them are 40% off (mark 50%), and 6 of 6 go the right way. This met our marks. r²SCAN+rVV10's surface energies with water, against 7 measured on powders: 62% off on average (our mark is 25%), and 0 are too large in size; the changes between them are 92% off (mark 50%), and 13 of 17 go the right way. This missed our marks. A search with twice the effort, from another seed, found a lower form, by over 0.02 J/m², in 3 of 34 films with an ending or moved ions that keep their phase. The largest gain was 0.09 J/m², or 8% of their mean surface energy. The records give the forms so found, but a film with no such start may have missed as much."], "members": [{"member": "HfO2", "note": "The bare film that its change counts from is only metastable, 0.44 J/m² over one that has left the phase, in r²SCAN+rVV10.", "r²SCAN+rVV10": 7.0, "r²SCAN": 11.5, "PBEsol": 5.7, "LDA": -87.2, "one-shot HSE06": 53.7, "HSE06": 52.9}, {"member": "ZrO2", "note": "The bare film that its change counts from is only metastable, 0.37 J/m² over one that has left the phase, in r²SCAN+rVV10.", "r²SCAN+rVV10": 0.0, "r²SCAN": 4.8, "PBEsol": 3.7, "LDA": -86.4, "one-shot HSE06": 47.9, "HSE06": 47.1}, {"member": "Hf0.5Zr0.5O2", "note": "The bare film that its change counts from is only metastable, 0.40 J/m² over one that has left the phase, in r²SCAN+rVV10.", "r²SCAN+rVV10": 2.1, "r²SCAN": 6.9, "PBEsol": 3.6, "LDA": -88.3, "one-shot HSE06": 49.6, "HSE06": 48.8}], "agreement": {"margin": 3.0, "all methods": {"on_each_member's_sign": {"agree": 0, "disagree": 3}, "on_each_pair's_order": {"agree": 0, "disagree": 0, "too_close_to_tell": 3}}, "r²SCAN against r²SCAN+rVV10": {"on_each_member's_sign": {"agree": 1, "disagree": 0, "too_close_to_tell": 2}, "on_each_pair's_order": {"agree": 2, "disagree": 0, "too_close_to_tell": 1}, "mean_difference": 4.7, "mean_absolute_difference_as_percent_of_the_mean_size": 154.9, "mean_absolute_difference_in_changes_between_members_as_percent_of_their_mean_size": 4.3}, "PBEsol against r²SCAN+rVV10": {"on_each_member's_sign": {"agree": 1, "disagree": 0, "too_close_to_tell": 2}, "on_each_pair's_order": {"agree": 0, "disagree": 0, "too_close_to_tell": 3}, "mean_difference": 1.3, "mean_absolute_difference_as_percent_of_the_mean_size": 71.4, "mean_absolute_difference_in_changes_between_members_as_percent_of_their_mean_size": 71.4}, "LDA against r²SCAN+rVV10": {"on_each_member's_sign": {"agree": 0, "disagree": 1, "too_close_to_tell": 2}, "on_each_pair's_order": {"agree": 0, "disagree": 0, "too_close_to_tell": 3}, "mean_difference": -90.3, "mean_absolute_difference_as_percent_of_the_mean_size": 2978.0, "mean_absolute_difference_in_changes_between_members_as_percent_of_their_mean_size": 111.4}, "one-shot HSE06 against r²SCAN+rVV10": {"on_each_member's_sign": {"agree": 1, "disagree": 0, "too_close_to_tell": 2}, "on_each_pair's_order": {"agree": 2, "disagree": 0, "too_close_to_tell": 1}, "mean_difference": 47.4, "mean_absolute_difference_as_percent_of_the_mean_size": 1561.5, "mean_absolute_difference_in_changes_between_members_as_percent_of_their_mean_size": 17.1}, "HSE06 against r²SCAN+rVV10": {"on_each_member's_sign": {"agree": 1, "disagree": 0, "too_close_to_tell": 2}, "on_each_pair's_order": {"agree": 2, "disagree": 0, "too_close_to_tell": 1}, "mean_difference": 46.6, "mean_absolute_difference_as_percent_of_the_mean_size": 1535.2, "mean_absolute_difference_in_changes_between_members_as_percent_of_their_mean_size": 17.1}}}, {"quantity": "the film's gap, in eV", "methods_and_checks": ["Single points, in VASP unless another code is named, on r²SCAN+rVV10 structures that the learned potential PET-MAD searched, at 0 K with static nuclei. One-shot HSE06 is HSE06's energy and levels on r²SCAN+rVV10's orbitals, without self-consistency. The crystals' ionisation energies in HSE06, one-shot or self-consistent, against 9 from photoemission on oxides and GaN: 7% off on average (our mark is 10%), and 3 are too large in size; the changes between them are 71% off (mark 50%), and 24 of 27 go the right way. This missed our marks. A search with twice the effort, from another seed, found a lower form, by over 0.02 J/m², in 3 of 34 films with an ending or moved ions that keep their phase. The largest gain was 0.09 J/m², or 8% of their mean surface energy. The records give the forms so found, but a film with no such start may have missed as much. With hydrogen on the faces, the levels depend on which of several nearly tied arrangements is lowest. In 33 of our first 94 watered films with several forms, those within 0.1 eV of each other differed by over 0.5 eV in the vacuum's step, and by up to 1.9 eV, or 30% of an ionisation energy. One-shot gaps are wider than self-consistent ones by 10% in TiO2, 32% in CeO2, and within 5% of them in our other compounds that had both."], "members": [{"member": "HfO2", "note": "The bare film that its change counts from is only metastable, 0.44 J/m² over one that has left the phase, in r²SCAN+rVV10.", "r²SCAN+rVV10": 5.04, "one-shot HSE06": 6.38, "HSE06": 6.25}, {"member": "ZrO2", "note": "The bare film that its change counts from is only metastable, 0.37 J/m² over one that has left the phase, in r²SCAN+rVV10.", "r²SCAN+rVV10": 4.5, "one-shot HSE06": 5.74, "HSE06": 5.64}, {"member": "Hf0.5Zr0.5O2", "note": "The bare film that its change counts from is only metastable, 0.40 J/m² over one that has left the phase, in r²SCAN+rVV10.", "r²SCAN+rVV10": 4.58, "one-shot HSE06": 5.87, "HSE06": 5.77}], "agreement": {"margin": 0.05, "all methods": {"on_each_member's_sign": {"agree": 3, "disagree": 0}, "on_each_pair's_order": {"agree": 3, "disagree": 0}}, "one-shot HSE06 against r²SCAN+rVV10": {"on_each_member's_sign": {"agree": 3, "disagree": 0}, "on_each_pair's_order": {"agree": 3, "disagree": 0}, "mean_difference": 1.29, "mean_absolute_difference_as_percent_of_the_mean_size": 27.4, "mean_absolute_difference_in_changes_between_members_as_percent_of_their_mean_size": 18.5}, "HSE06 against r²SCAN+rVV10": {"on_each_member's_sign": {"agree": 3, "disagree": 0}, "on_each_pair's_order": {"agree": 3, "disagree": 0}, "mean_difference": 1.18, "mean_absolute_difference_as_percent_of_the_mean_size": 25.1, "mean_absolute_difference_in_changes_between_members_as_percent_of_their_mean_size": 13.0}}}, {"quantity": "the crystal's ionisation energy through the film's faces, as their mean, in eV", "methods_and_checks": ["Single points, in VASP unless another code is named, on r²SCAN+rVV10 structures that the learned potential PET-MAD searched, at 0 K with static nuclei. One-shot HSE06 is HSE06's energy and levels on r²SCAN+rVV10's orbitals, without self-consistency. The crystals' ionisation energies in HSE06, one-shot or self-consistent, against 9 from photoemission on oxides and GaN: 7% off on average (our mark is 10%), and 3 are too large in size; the changes between them are 71% off (mark 50%), and 24 of 27 go the right way. This missed our marks. A search with twice the effort, from another seed, found a lower form, by over 0.02 J/m², in 3 of 34 films with an ending or moved ions that keep their phase. The largest gain was 0.09 J/m², or 8% of their mean surface energy. The records give the forms so found, but a film with no such start may have missed as much. With hydrogen on the faces, the levels depend on which of several nearly tied arrangements is lowest. In 33 of our first 94 watered films with several forms, those within 0.1 eV of each other differed by over 0.5 eV in the vacuum's step, and by up to 1.9 eV, or 30% of an ionisation energy. One-shot gaps are wider than self-consistent ones by 10% in TiO2, 32% in CeO2, and within 5% of them in our other compounds that had both."], "members": [{"member": "HfO2", "note": "The bare film that its change counts from is only metastable, 0.44 J/m² over one that has left the phase, in r²SCAN+rVV10.", "r²SCAN+rVV10": 7.26, "one-shot HSE06": 8.02, "HSE06": 8.06}, {"member": "ZrO2", "note": "The bare film that its change counts from is only metastable, 0.37 J/m² over one that has left the phase, in r²SCAN+rVV10.", "r²SCAN+rVV10": 7.2, "one-shot HSE06": 7.95, "HSE06": 8.0}, {"member": "Hf0.5Zr0.5O2", "note": "The bare film that its change counts from is only metastable, 0.40 J/m² over one that has left the phase, in r²SCAN+rVV10.", "r²SCAN+rVV10": 7.22, "one-shot HSE06": 7.97, "HSE06": 8.01}], "agreement": {"margin": 0.05, "all methods": {"on_each_member's_sign": {"agree": 3, "disagree": 0}, "on_each_pair's_order": {"agree": 1, "disagree": 0, "too_close_to_tell": 2}}, "one-shot HSE06 against r²SCAN+rVV10": {"on_each_member's_sign": {"agree": 3, "disagree": 0}, "on_each_pair's_order": {"agree": 1, "disagree": 0, "too_close_to_tell": 2}, "mean_difference": 0.753, "mean_absolute_difference_as_percent_of_the_mean_size": 10.4, "mean_absolute_difference_in_changes_between_members_as_percent_of_their_mean_size": null}, "HSE06 against r²SCAN+rVV10": {"on_each_member's_sign": {"agree": 3, "disagree": 0}, "on_each_pair's_order": {"agree": 1, "disagree": 0, "too_close_to_tell": 2}, "mean_difference": 0.797, "mean_absolute_difference_as_percent_of_the_mean_size": 11.0, "mean_absolute_difference_in_changes_between_members_as_percent_of_their_mean_size": null}}}, {"quantity": "the energy of the change from the bare film, against free H2O at 0 K, in eV for each (H2O taken up)", "methods_and_checks": ["Single points, in VASP unless another code is named, on r²SCAN+rVV10 structures that the learned potential PET-MAD searched, at 0 K with static nuclei. One-shot HSE06 is HSE06's energy and levels on r²SCAN+rVV10's orbitals, without self-consistency. r²SCAN+rVV10's adsorption energies of water, with no vibrations, against 10 heats measured on oxides' powders: 39% off on average (our mark is 25%), and 10 are too large in size; the changes between them are 59% off (mark 50%), and 26 of 33 go the right way. This missed our marks. r²SCAN+rVV10's adsorption energies of water and ammonia, with no vibrations, against 6 from thermal desorption off single faces of TiO2 and MgO: 24% off on average (our mark is 25%), and 5 are too large in size; the changes between them are 40% off (mark 50%), and 6 of 6 go the right way. This met our marks. r²SCAN+rVV10's surface energies with water, against 7 measured on powders: 62% off on average (our mark is 25%), and 0 are too large in size; the changes between them are 92% off (mark 50%), and 13 of 17 go the right way. This missed our marks. A search with twice the effort, from another seed, found a lower form, by over 0.02 J/m², in 3 of 34 films with an ending or moved ions that keep their phase. The largest gain was 0.09 J/m², or 8% of their mean surface energy. The records give the forms so found, but a film with no such start may have missed as much."], "members": [{"member": "HfO2", "note": "The bare film that its change counts from is only metastable, 0.44 J/m² over one that has left the phase, in r²SCAN+rVV10.", "r²SCAN+rVV10": -2.027, "r²SCAN": -1.859, "PBEsol": -1.736, "LDA": -2.158, "one-shot HSE06": -1.643, "HSE06": -1.642}, {"member": "ZrO2", "note": "The bare film that its change counts from is only metastable, 0.37 J/m² over one that has left the phase, in r²SCAN+rVV10.", "r²SCAN+rVV10": -1.856, "r²SCAN": -1.694, "PBEsol": -1.576, "LDA": -1.994, "one-shot HSE06": -1.506, "HSE06": -1.507}, {"member": "Hf0.5Zr0.5O2", "note": "The bare film that its change counts from is only metastable, 0.40 J/m² over one that has left the phase, in r²SCAN+rVV10.", "r²SCAN+rVV10": -1.935, "r²SCAN": -1.769, "PBEsol": -1.651, "LDA": -2.073, "one-shot HSE06": -1.569, "HSE06": -1.569}], "agreement": {"margin": 0.03, "all methods": {"on_each_member's_sign": {"agree": 3, "disagree": 0}, "on_each_pair's_order": {"agree": 3, "disagree": 0}}, "r²SCAN against r²SCAN+rVV10": {"on_each_member's_sign": {"agree": 3, "disagree": 0}, "on_each_pair's_order": {"agree": 3, "disagree": 0}, "mean_difference": 0.165, "mean_absolute_difference_as_percent_of_the_mean_size": 8.5, "mean_absolute_difference_in_changes_between_members_as_percent_of_their_mean_size": 3.5}, "PBEsol against r²SCAN+rVV10": {"on_each_member's_sign": {"agree": 3, "disagree": 0}, "on_each_pair's_order": {"agree": 3, "disagree": 0}, "mean_difference": 0.285, "mean_absolute_difference_as_percent_of_the_mean_size": 14.7, "mean_absolute_difference_in_changes_between_members_as_percent_of_their_mean_size": 6.4}, "LDA against r²SCAN+rVV10": {"on_each_member's_sign": {"agree": 3, "disagree": 0}, "on_each_pair's_order": {"agree": 3, "disagree": 0}, "mean_difference": -0.136, "mean_absolute_difference_as_percent_of_the_mean_size": 7.0, "mean_absolute_difference_in_changes_between_members_as_percent_of_their_mean_size": 4.1}, "one-shot HSE06 against r²SCAN+rVV10": {"on_each_member's_sign": {"agree": 3, "disagree": 0}, "on_each_pair's_order": {"agree": 3, "disagree": 0}, "mean_difference": 0.367, "mean_absolute_difference_as_percent_of_the_mean_size": 18.9, "mean_absolute_difference_in_changes_between_members_as_percent_of_their_mean_size": 19.9}, "HSE06 against r²SCAN+rVV10": {"on_each_member's_sign": {"agree": 3, "disagree": 0}, "on_each_pair's_order": {"agree": 3, "disagree": 0}, "mean_difference": 0.367, "mean_absolute_difference_as_percent_of_the_mean_size": 18.9, "mean_absolute_difference_in_changes_between_members_as_percent_of_their_mean_size": 21.1}}}, {"quantity": "the mean surface stress, in N/m", "methods_and_checks": ["Single points, in VASP unless another code is named, on r²SCAN+rVV10 structures that the learned potential PET-MAD searched, at 0 K with static nuclei. One-shot HSE06 is HSE06's energy and levels on r²SCAN+rVV10's orbitals, without self-consistency. It hasn't been checked against measurements. A search with twice the effort, from another seed, found a lower form, by over 0.02 J/m², in 3 of 34 films with an ending or moved ions that keep their phase. The largest gain was 0.09 J/m², or 8% of their mean surface energy. The records give the forms so found, but a film with no such start may have missed as much."], "members": [{"member": "HfO2", "note": "The bare film that its change counts from is only metastable, 0.44 J/m² over one that has left the phase, in r²SCAN+rVV10.", "r²SCAN+rVV10": -1.53}, {"member": "ZrO2", "note": "The bare film that its change counts from is only metastable, 0.37 J/m² over one that has left the phase, in r²SCAN+rVV10.", "r²SCAN+rVV10": -1.17}, {"member": "Hf0.5Zr0.5O2", "note": "The bare film that its change counts from is only metastable, 0.40 J/m² over one that has left the phase, in r²SCAN+rVV10.", "r²SCAN+rVV10": -1.39}]}, {"quantity": "the polar shift in the film's middle, as a percentage of the crystal's", "methods_and_checks": ["Single points, in VASP unless another code is named, on r²SCAN+rVV10 structures that the learned potential PET-MAD searched, at 0 K with static nuclei. One-shot HSE06 is HSE06's energy and levels on r²SCAN+rVV10's orbitals, without self-consistency. It hasn't been checked against measurements. A search with twice the effort, from another seed, found a lower form, by over 0.02 J/m², in 3 of 34 films with an ending or moved ions that keep their phase. The largest gain was 0.09 J/m², or 8% of their mean surface energy. The records give the forms so found, but a film with no such start may have missed as much. With hydrogen on the faces, the levels depend on which of several nearly tied arrangements is lowest. In 33 of our first 94 watered films with several forms, those within 0.1 eV of each other differed by over 0.5 eV in the vacuum's step, and by up to 1.9 eV, or 30% of an ionisation energy."], "members": [{"member": "HfO2", "note": "The bare film that its change counts from is only metastable, 0.44 J/m² over one that has left the phase, in r²SCAN+rVV10.", "r²SCAN+rVV10": 104.0}, {"member": "ZrO2", "note": "The bare film that its change counts from is only metastable, 0.37 J/m² over one that has left the phase, in r²SCAN+rVV10.", "r²SCAN+rVV10": 106.0}, {"member": "Hf0.5Zr0.5O2", "note": "The bare film that its change counts from is only metastable, 0.40 J/m² over one that has left the phase, in r²SCAN+rVV10.", "r²SCAN+rVV10": 105.0}]}]}